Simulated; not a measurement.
{"formula": "Mg14FeCrO16", "space_group": "Pmmm", "property": "band gap", "method": {"name": "HSE06, without phonons or spin–orbit coupling", "program": "dft", "known_error": "In our tests on 44 magnetic insulators of 3d metals, HSE06 missed the measured gap, mostly an edge of absorption, by 0.7 eV on average, and was usually too wide."}, "notes": ["Excitations within a partly filled d shell can absorb light far below this gap.", "The remaining notes are on the crystal's structure and ground state.", "r²SCAN+U can choose the wrong magnetic order, or give one to a crystal that really has none."], "caution": "The crystal's structure or ground state is in some doubt; see the notes after the results.", "values": {"band_gap_eV": 2.63, "gap_type": null, "least_direct_gap_eV": null, "sizes_of_the_largest_moments_within_atomic_spheres_μB": {"Fe": 3.44, "Cr": 3.13}}, "structure": {"cell": {"a": 4.196, "b": 8.417, "c": 8.572}, "sites": [["Mg", "1a", 0, 0, 0], ["Mg", "1e", 0, 0.5, 0], ["Mg", "2o", 0.5, 0.2503, 0], ["Mg", "2p", 0.5, 0.2521, 0.5], ["Mg", "2s", 0.5, 0, 0.2469], ["Mg", "2t", 0.5, 0.5, 0.2457], ["Mg", "4u", 0, 0.2511, 0.2476], ["Fe", "1c", 0, 0, 0.5], ["Cr", "1g", 0, 0.5, 0.5], ["O", "1b", 0.5, 0, 0], ["O", "1d", 0.5, 0, 0.5], ["O", "1f", 0.5, 0.5, 0], ["O", "1h", 0.5, 0.5, 0.5], ["O", "2m", 0, 0.2474, 0], ["O", "2n", 0, 0.2562, 0.5], ["O", "2q", 0, 0, 0.2452], ["O", "2r", 0, 0.5, 0.2346], ["O", "4v", 0.5, 0.2495, 0.2515]], "relaxed_in": "r²SCAN+U (U = 2.5 eV on Fe and 1 eV on Cr)", "starting_structure": "a calculated one from the Materials Project"}, "ground_state": {"method": "r²SCAN+U", "program": "dft", "energy_above_hull_meV_per_atom": 58, "band_gap_eV": 1.29, "magnetic_order": "antiferromagnetic"}, "notes_on_the_results": {"notes": ["Whether the gap is direct is left open, since the calculated cell, of 64 atoms, is nearly 32 copies of a smaller one, whose bands it folds together.", "The remaining notes are on the crystal's structure and ground state.", "The lowest calculated mixture of competing phases rests on the fitted energy of Fe, with which that metal's compounds are usually off by 0.1 eV for each of its atoms, and seldom by over 0.3. Alloys and other metal-rich compounds of Fe are left out in r²SCAN+U, and one of them might lower the mixture."]}, "run_times": {"this_property": ["HSE06 single point with band energies (64 atoms, 15 k-points, bands at 6 k-points, spin-polarised): 2.3 min on 32 vCPUs (Intel Xeon)."]}}